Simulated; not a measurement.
{"formula": "Na3La2(BO3)3", "space_group": "Amm2", "property": "band gap under pressure", "method": {"name": "r²SCAN, from cells of slightly less and more volume with the shape and atoms relaxed, at 0 K", "program": "dft", "known_error": "In our tests of r²SCAN on nine mostly stiff crystals without moments, the gap's dE/d ln V was on average 1.0 eV from the measured one and its dE/dP 7 meV per GPa, though a soft crystal's error per GPa can be many times that."}, "notes": ["The remaining notes are on the crystal's structure and ground state.", "The gap in r²SCAN is typically 20 to 30% too narrow, by our tests."], "caution": "Some of these results are doubtful; see the notes after them.", "structure": {"cell": {"a": 5.145, "b": 11.321, "c": 7.293}, "sites": [["Na", "2a", 0, 0, 0], ["Na", "2a", 0, 0, 0.4152], ["Na", "2b", 0.5, 0, 0.664], ["La", "4e", 0.5, 0.2128, 0.2892], ["B", "2b", 0.5, 0, 0.0614], ["B", "4d", 0, 0.215, 0.6118], ["O", "2b", 0.5, 0, 0.252], ["O", "4d", 0, 0.1744, 0.1923], ["O", "4e", 0.5, 0.1048, 0.9691], ["O", "8f", 0.233, 0.1586, 0.5774]], "relaxed_in": "r²SCAN", "starting_structure": "a calculated one from the Materials Project"}, "values": {"gap_slope_with_pressure_meV_per_GPa": 39.4, "gap_slope_with_log_volume_eV": -3.33, "least_direct_gap_slope_with_log_volume_eV": -3.33, "hydrostatic_bulk_modulus_GPa": 84.4}, "ground_state": {"method": "r²SCAN", "program": "dft", "energy_above_hull_meV_per_atom": 0, "band_gap_eV": 4.42, "magnetic_order": "none"}, "notes_on_the_results": {"notes": ["With 2% less and more volume (steps of 0.02 in ln V), and the shape and atoms relaxed, the pressure changes by +1.76 and −1.62 GPa, which is a bulk modulus of 84.4 GPa. Each 1% of volume changes a by 0.26%, b by 0.21% and c by 0.54%.", "The r²SCAN gap changes by +70 meV when squeezed and by −63 meV when stretched, so dE/d ln V is −3.33 eV and dE/dP is 39.4 meV per GPa.", "The gap stays direct, so the least direct gap has nearly the same slope.", "Its elastic constants didn't settle whether the structure is mechanically stable, and these results are for it with its symmetry kept."]}, "run_times": {"this_property": ["r²SCAN relaxation in a fixed cell, 6 runs (17 atoms, 192 k-points): from 15 s (2 steps) to 27 s (6 steps) on 16 vCPUs (AMD EPYC), summing to 2.1 min.", "r²SCAN single point with band energies, 3 runs (17 atoms, bands at 46 k-points): from 17 s (48 k-points) to 18 s (54 k-points) on 4 vCPUs (AMD EPYC), summing to 53 s.", "Together these used 37 vCPU-minutes."]}}